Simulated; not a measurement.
{"formula": "Mg3HgTe4", "space_group": "P-43m", "property": "lattice thermal conductivity", "of": {"temperature_K": 300}, "method": {"name": "the phonons' Boltzmann equation with three-phonon, four-phonon and isotope scattering, and wave-like tunnelling between branches, on forces from r²SCAN+rVV10", "program": "The DFT code, phono3py 4.13 and FourPhonon 1.3, with our own scripts for the force constants", "known_error": "In our test of r²SCAN near 300 K on 44 crystals that are bonded in three dimensions, it lay typically 13% above single crystals' measured values and 50% above polycrystals', and one in ten was off by a factor of 2."}, "notes": ["Mg and Hg are ordered here on sites with like surroundings, over which a real sample may mix them at random. The conductivity is the ordered model's. Scattering by disorder is left out, so the disordered alloy's may be several times lower, above all where it mixes unlike masses.", "The conductivity is a mean over directions, for the perfect lattice as it is at 0 K, whether or not that survives to this temperature.", "The force constants were fitted to the forces in 78 randomly displaced supercells, with Born charges found by perturbation theory with r²SCAN.", "The strongest bonds set the cubic forces' share, which says little of a loosely held atom.", "The carriers' medians are weighted by the heat that each mode carries, and that of the free path needn't be the product of the other two. These medians follow whichever modes still carry the heat, so more scattering can raise them.", "Branches are counted from the lowest at each wavevector.", "The phonons' mesh has 1,331 wavevectors, and a listed mode's share of the heat is that of all its equivalent wavevectors together. The modes nearest Γ also stand for the longer waves that the mesh misses, so their shares, and those of the lowest frequencies, depend on the mesh. The four-phonon rates are sampled at random, so the lifetime and share of a mode that is scattered mostly that way can be far off.", "Tunnelling between branches is in the conductivity, and is left out of the shares of the heat and of the medians.", "The grains' walls are taken to scatter every phonon.", "Wavevectors q are in the reciprocal axes of the conventional cell.", "The values leave out spin–orbit coupling.", "The remaining notes are on the crystal's structure and ground state.", "The gap in r²SCAN+rVV10 is typically 20 to 30% too narrow, by our tests.", "With spin–orbit coupling a gap in r²SCAN+rVV10 is usually too narrow, so it needn't be nearer the real one than the gap without."], "caution": "Some of these results are doubtful; see the notes after them.", "structure": {"cell": {"a": 6.459}, "sites": [["Mg", "3c", 0, 0.5, 0.5], ["Hg", "1a", 0, 0, 0], ["Te", "4e", 0.2538, 0.2538, 0.2538]], "relaxed_in": "r²SCAN+rVV10", "starting_structure": "a calculated one, made by putting other elements into a structure from the Materials Project or the Crystallography Open Database and relaxing it with the learned potential PET-OMat"}, "values": {"conductivity_W_per_m_K": 2.2, "isotopically_pure_conductivity_W_per_m_K": 2.3, "conductivity_in_100_nm_grains_W_per_m_K": 1.5, "frequency_below_which_heat_is_carried_in_100_nm_grains_cm-1": {"50%": 48, "90%": 86}, "percent_of_heat_by_the_lowest_three_branches_in_100_nm_grains": 33, "lattice_thermal_diffusivity_mm2_per_s": 1.9, "isochoric_heat_capacity_MJ_per_m3_K": 1.17, "heat_carriers": {"median_free_path_nm": 20, "median_speed_km_per_s": 1.5, "median_lifetime_ps": 14, "percent_of_heat_capacity_that_carries_half_the_heat": 2.8}, "frequency_below_which_heat_is_carried_cm-1": {"50%": 37, "90%": 74}, "percent_of_heat_by_frequency_cm-1": {"0 to 10": 15, "10 to 20": 18, "20 to 30": 15, "30 to 40": 4, "40 to 50": 14, "50 to 60": 15, "60 to 70": 8, "70 to 80": 3, "80 to 90": 3, "90 to 100": 2, "over 100": 4}, "percent_of_heat_by_branch": {"1": 21, "2": 17, "3": 11, "4": 2, "5": 9, "6": 10, "7 to 24": 29}, "modes_that_carry_the_most_heat": [{"branch": 2, "at": "q = (1/11, 0, 0)", "equivalent_wavevectors": 6, "frequency_cm-1": 9, "speed_km_per_s": 1.8, "lifetime_ps": 310, "percent_of_heat": 5.7}, {"branch": 1, "at": "q = (1/11, 0, 0)", "equivalent_wavevectors": 6, "frequency_cm-1": 9, "speed_km_per_s": 1.8, "lifetime_ps": 310, "percent_of_heat": 5.7}, {"branch": 3, "at": "q = (1/11, 0, 0)", "equivalent_wavevectors": 6, "frequency_cm-1": 15, "speed_km_per_s": 3.0, "lifetime_ps": 80, "percent_of_heat": 4.3}, {"branch": 1, "at": "q = (1/11, 1/11, 0)", "equivalent_wavevectors": 12, "frequency_cm-1": 8, "speed_km_per_s": 1.2, "lifetime_ps": 240, "percent_of_heat": 3.4}, {"branch": 3, "at": "q = (1/11, 1/11, 0)", "equivalent_wavevectors": 12, "frequency_cm-1": 22, "speed_km_per_s": 2.8, "lifetime_ps": 38, "percent_of_heat": 3.0}, {"branch": 1, "at": "q = (2/11, 1/11, 0)", "equivalent_wavevectors": 24, "frequency_cm-1": 15, "speed_km_per_s": 1.6, "lifetime_ps": 59, "percent_of_heat": 2.4}, {"branch": 2, "at": "q = (1/11, 1/11, 0)", "equivalent_wavevectors": 12, "frequency_cm-1": 14, "speed_km_per_s": 1.8, "lifetime_ps": 64, "percent_of_heat": 2.2}, {"branch": 1, "at": "q = (2/11, 1/11, 1/11)", "equivalent_wavevectors": 24, "frequency_cm-1": 16, "speed_km_per_s": 1.4, "lifetime_ps": 51, "percent_of_heat": 1.6}], "heat_capacity_weighted_anharmonic_linewidth_percent_of_frequency": 1.9, "cubic_forces_at_classical_thermal_displacements_percent_of_harmonic": 24, "four_phonon_percent_of_heat_carrying_phonons_scattering": 27, "tunnelling_percent_of_conductivity": 4}, "ground_state": {"method": "r²SCAN+rVV10", "program": "dft", "energy_above_hull_meV_per_atom": 10, "magnetic_order": "none"}, "notes_on_the_results": {"notes": ["The conductivity would be 41% higher without four-phonon scattering, and 2% lower in the relaxation-time approximation.", "Our own correction for the longest sound waves, which phono3py's mesh samples poorly, gives 10% of the conductivity.", "Tunnelling isn't calculated again for the mean values without four-phonon scattering, with one isotope of each element and in grains, but is held at 0.09 W/(m K).", "By the fitted force constants, the lowest optical mode at Γ is 31 cm⁻¹, with 48% of its kinetic energy on Te and 43% on Hg; and the lowest mode of the waves that double the cell, at R, is 23 cm⁻¹, with 61% of its kinetic energy on Hg and 36% on Te. Under 40 cm⁻¹ the fit can be off by tens of cm⁻¹, and can hide a weak instability.", "A separate calculation of its harmonic spectrum, by frozen waves, found no imaginary mode at its own wavevectors."]}, "run_times": {"this_property": ["Drawing of randomly displaced supercells: 1 s on 4 vCPUs (AMD EPYC).", "r²SCAN+rVV10 single point, 58 runs: from 8 s (24 atoms, 12 k-points) to 21 s (40 atoms, 6 k-points) on 16 vCPUs, summing to 12 min.", "r²SCAN+rVV10 single point, 24 runs: from 13 s (24 atoms, 2×2×2 k-mesh) to 22 s (32 atoms, 4 k-points) on 4 vCPUs (AMD EPYC), summing to 7.3 min.", "r²SCAN DFPT permittivity and Born charges with their ground state (8 atoms, 54 k-points, further k-points of its own for the field's response): 50 s on 4 vCPUs (AMD EPYC).", "phono3py and FourPhonon, phonon Boltzmann transport with three-phonon scattering and randomly sampled four-phonon processes, after a fit of force constants to given forces (8 atoms, 1,331 three-phonon q-points): 67 s on 16 vCPUs (AMD EPYC).", "Together these used 4.2 vCPU-hours."]}}